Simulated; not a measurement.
{"material": "amorphous P₂O₅ on monolayer MoSe₂", "family": "amorphous insulators on monolayer channels", "design": {"channel": "MoSe2", "host": "P", "guest": null, "share": 0.5, "nitrogen": 0}, "what": "one periodic stack of amorphous P₂O₅ and monolayer MoSe₂, with two interfaces", "formula": "Mo12H8O99P38Se24", "method": "A stack is periodic, with one perfect trigonal prismatic sheet of 12 formula units between the two faces of a film of the insulator. The film was melted and quenched alone by the learned potential PET-MAD, with every mass set to 25 u, and four hydrogens on each face, which extra anions balance (two H₂O in an oxide). Restraints kept it within 21 Å, the anions apart, and each hydrogen on an anion near its face. That potential, with D3's dispersion, laid the sheet on the film and set the stack's height. Then r²SCAN+rVV10 relaxed its atoms for up to about eight steps at Γ, and r²SCAN at one other k-point lined up the sheet and the film's middle by the potentials at their atoms. The insulator's edges are medians over 6 cells of the glass alone, which PET-MAD quenched and r²SCAN relaxed. They are from PBE0 with 1/ε∞ of exact exchange, in one snapshot of PET-MAD's zero-point and 300 K vibrations. The sheet is cut from the 2H crystal, as r²SCAN+rVV10 relaxes that. Its edges are the free sheet's in HSE06, each moved as spin–orbit coupling moves r²SCAN's. The code is our DFT code, but for the crystal, the spin–orbit shifts and the glass's ε∞, which are VASP's.", "check_against_measurements": {"summary": "This method failed its check, against 20 barriers for holes by photoemission on MoS₂ and WS₂ of one or more layers. A change of insulator was 1.31 eV off (root mean square), where 0.5 was allowed and predicting no change gives 1.28. The values were 1.0 eV off, and the worst, one each of TiO₂ and ZnO, 2.5 eV. Three changes of channel on silica were 0.95 eV off, against 0.57. Six conduction edges by internal photoemission were from 0.4 eV too low to 1.4 eV too high. These figures are from before hydrogen was tethered to the anions in the melt. The channel's gap, which the barrier for electrons subtracts, is unchecked, as are the density, the permittivity and the bonds.", "properties": {}}, "caveats": ["The barriers rest on the dipoles of the film's faces, which the potential and the assumed amount of hydrogen set, and the standard errors leave that out. The potential feels no long-range field, and nothing keeps a film unpolarised. So a stack's barriers are for the film's middle, between faces whose own can differ by 2 eV. An insulator that is grown on a sheet may meet it quite differently, and its screening of the sheet's gap isn't included.", "A stack has a gap if r²SCAN gives it over 0.3 eV at its one k-point. The others are averaged in, and the mean is unsound if they are the majority.", "By our own rule, a cell is partly crystallised if its cations' strongest Bragg peak is over half a perfect crystal's. Glassy ones have 0.15 to 0.4 of it, and some lie between.", "The hybrid's gaps of these glasses can miss those of real films by about 2 eV either way. Silica's is 9.9 eV against a measured 8.9 (Afanas'ev and Stesmans, 2000).", "The quick quench leaves defects in some films, such as molecules of water, or silicon with under four anions."], "this_stack": {"electron_barrier_ev": 0.392, "hole_barrier_ev": 6.718, "r2scan_gap_at_one_k_point_ev": 1.523}, "mean_of_all_stacks": {"electron_barrier_ev": 2.018, "hole_barrier_ev": 5.092, "percent_with_a_gap": 81.25}, "partly_crystallised": false, "strongest_bragg_peak_of_the_cations": 0.182, "closest_pair_across_without_hydrogen": {"atoms": "Se–O", "angstrom": 3.11}, "hydrogens_on_no_anion": 0, "oxygens_with_two_or_more_hydrogens": 1, "quench_ps": 15.6, "structure_from_learned_potential": {"lattice_angstrom": [[11.46, 0.0, 0.0], [-5.73, 9.924, 0.0], [0.0, 0.0, 28.686]], "sites_fractional": [["Mo", 0.1367, 0.6351, 0.0513], ["Se", 0.8052, 0.3019, 0.9935], ["Se", 0.8014, 0.3021, 0.1093], ["Mo", 0.3033, 0.9689, 0.0507], ["Se", 0.9707, 0.635, 0.9933], ["Se", 0.9691, 0.635, 0.1086], ["Mo", 0.1379, 0.1361, 0.0517], ["Se", 0.804, 0.8027, 0.993], ["Se", 0.8032, 0.8004, 0.1077], ["Mo", 0.3037, 0.4691, 0.0509], ["Se", 0.9718, 0.1376, 0.9951], ["Se", 0.9705, 0.1348, 0.1099], ["Mo", 0.4699, 0.8014, 0.0507], ["Se", 0.1349, 0.4672, 0.994], ["Se", 0.1384, 0.4702, 0.1097], ["Mo", 0.4703, 0.302, 0.0502], ["Se", 0.1372, 0.9704, 0.993], ["Se", 0.136, 0.9675, 0.108], ["Mo", 0.6372, 0.6346, 0.0503], ["Se", 0.3028, 0.3023, 0.993], ["Se", 0.3054, 0.3037, 0.1086], ["Mo", 0.8044, 0.9685, 0.0512], ["Se", 0.4696, 0.6349, 0.9927], ["Se", 0.4714, 0.6357, 0.1082], ["Mo", 0.6369, 0.1355, 0.0509], ["Se", 0.3028, 0.8009, 0.9932], ["Se", 0.3037, 0.8027, 0.1087], ["Mo", 0.8032, 0.4681, 0.0508], ["Se", 0.4705, 0.135, 0.9927], ["Se", 0.4698, 0.1362, 0.1083], ["Mo", 0.9702, 0.8017, 0.0504], ["Se", 0.6376, 0.4685, 0.9924], ["Se", 0.6358, 0.4673, 0.1077], ["Mo", 0.9701, 0.3026, 0.0527], ["Se", 0.6378, 0.968, 0.9937], ["Se", 0.6362, 0.9679, 0.1082], ["O", 0.6218, 0.1302, 0.8204], ["P", 0.8577, 0.1257, 0.419], ["P", 0.7974, 0.225, 0.336], ["O", 0.7251, 0.0638, 0.2118], ["O", 0.8204, 0.4414, 0.4627], ["P", 0.3396, 0.1574, 0.7569], ["O", 0.8208, 0.0098, 0.4478], ["O", 0.6943, 0.7383, 0.3582], ["O", 0.3128, 0.685, 0.7395], ["O", 0.5014, 0.6092, 0.8462], ["O", 0.3204, 0.0665, 0.7948], ["O", 0.688, 0.6133, 0.2026], ["O", 0.3655, 0.5169, 0.3372], ["P", 0.6462, 0.7111, 0.5724], ["O", 0.8351, 0.9119, 0.2969], ["O", 0.1405, 0.8585, 0.2219], ["O", 0.6591, 0.5869, 0.5914], ["O", 0.8251, 0.2436, 0.7694], ["P", 0.2436, 0.3906, 0.6692], ["P", 0.729, 0.9105, 0.806], ["O", 0.1378, 0.3107, 0.3404], ["O", 0.0055, 0.8237, 0.8471], ["O", 0.5596, 0.0528, 0.7237], ["O", 0.9458, 0.1042, 0.2407], ["P", 0.7438, 0.2768, 0.81], ["O", 0.3594, 0.7315, 0.3253], ["O", 0.7512, 0.3286, 0.6882], ["O", 0.2938, 0.0319, 0.2791], ["P", 0.5682, 0.3841, 0.8004], ["O", 0.6258, 0.7656, 0.777], ["O", 0.2324, 0.4903, 0.6317], ["P", 0.2847, 0.3758, 0.3658], ["O", 0.9031, 0.7442, 0.7636], ["O", 0.4045, 0.7461, 0.6621], ["P", 0.4432, 0.0301, 0.6964], ["P", 0.9211, 0.959, 0.2511], ["O", 0.7647, 0.842, 0.5766], ["O", 0.9389, 0.3408, 0.3504], ["O", 0.982, 0.2308, 0.8891], ["O", 0.3485, 0.296, 0.3699], ["P", 0.4669, 0.8447, 0.292], ["O", 0.5178, 0.6894, 0.6016], ["O", 0.2251, 0.4209, 0.4082], ["O", 0.4691, 0.0596, 0.6424], ["O", 0.424, 0.5537, 0.7599], ["O", 0.5158, 0.1052, 0.2335], ["O", 0.2193, 0.4863, 0.5042], ["O", 0.0095, 0.2315, 0.4124], ["O", 0.3165, 0.883, 0.7004], ["P", 0.2791, 0.5415, 0.7592], ["P", 0.2789, 0.7313, 0.6915], ["O", 0.6064, 0.875, 0.314], ["O", 0.0054, 0.9965, 0.699], ["P", 0.8513, 0.1717, 0.2386], ["O", 0.0329, 0.9948, 0.7892], ["O", 0.5665, 0.4528, 0.2703], ["O", 0.4508, 0.3106, 0.7624], ["O", 0.2381, 0.1125, 0.2028], ["O", 0.8508, 0.9714, 0.908], ["O", 0.8099, 0.2303, 0.4428], ["O", 0.3612, 0.3753, 0.6689], ["O", 0.2054, 0.861, 0.8899], ["O", 0.5913, 0.3391, 0.602], ["O", 0.2452, 0.539, 0.2665], ["O", 0.666, 0.2008, 0.365], ["P", 0.805, 0.2597, 0.6617], ["O", 0.604, 0.9039, 0.8332], ["P", 0.1016, 0.428, 0.5334], ["O", 0.6191, 0.5368, 0.7855], ["P", 0.5706, 0.0619, 0.6034], ["O", 0.1654, 0.7562, 0.8063], ["P", 0.8705, 0.0935, 0.8842], ["O", 0.7222, 0.0934, 0.8933], ["O", 0.8117, 0.8422, 0.8246], ["P", 0.5978, 0.0243, 0.8616], ["P", 0.6875, 0.7936, 0.3139], ["O", 0.5332, 0.3486, 0.8488], ["O", 0.4673, 0.9723, 0.8836], ["O", 0.4785, 0.5114, 0.4502], ["P", 0.5416, 0.6193, 0.7978], ["O", 0.6766, 0.3458, 0.7804], ["O", 0.7203, 0.1639, 0.621], ["O", 0.1445, 0.6473, 0.6737], ["P", 0.6418, 0.3115, 0.3363], ["O", 0.6447, 0.4183, 0.3635], ["O", 0.376, 0.1191, 0.7076], ["O", 0.0749, 0.301, 0.5679], ["O", 0.0827, 0.4988, 0.5776], ["P", 0.8511, 0.1404, 0.7447], ["O", 0.8703, 0.867, 0.2115], ["P", 0.5782, 0.5623, 0.2415], ["P", 0.4461, 0.7761, 0.6082], ["O", 0.9258, 0.3094, 0.2223], ["P", 0.9375, 0.8359, 0.8024], ["P", 0.9098, 0.3759, 0.4573], ["O", 0.9431, 0.3557, 0.6367], ["P", 0.2717, 0.5711, 0.3161], ["O", 0.0989, 0.2771, 0.6522], ["P", 0.0812, 0.3829, 0.6141], ["O", 0.7608, 0.3304, 0.3032], ["O", 0.4505, 0.8226, 0.2421], ["O", 0.2106, 0.4394, 0.7171], ["O", 0.3431, 0.7582, 0.5755], ["O", 0.7968, 0.1025, 0.369], ["O", 0.5874, 0.6655, 0.521], ["P", 0.0581, 0.0711, 0.7417], ["O", 0.7538, 0.9871, 0.7546], ["P", 0.6331, 0.448, 0.5694], ["O", 0.7235, 0.5896, 0.4745], ["O", 0.0192, 0.6251, 0.8755], ["P", 0.0805, 0.3774, 0.3804], ["O", 0.065, 0.9882, 0.2687], ["O", 0.572, 0.9256, 0.6131], ["O", 0.6263, 0.7041, 0.2701], ["O", 0.7964, 0.1441, 0.2912], ["P", 0.19, 0.0073, 0.2379], ["P", 0.1118, 0.764, 0.8513], ["O", 0.5435, 0.0868, 0.5567], ["O", 0.4496, 0.5438, 0.2163], ["O", 0.2143, 0.1777, 0.7441], ["O", 0.2716, 0.5884, 0.9015], ["P", 0.4506, 0.0848, 0.2789], ["O", 0.9722, 0.6743, 0.4978], ["O", 0.83, 0.3553, 0.8477], ["P", 0.5703, 0.5451, 0.4884], ["O", 0.8371, 0.1577, 0.6919], ["O", 0.9987, 0.1736, 0.7527], ["O", 0.0268, 0.4518, 0.424], ["O", 0.2014, 0.4974, 0.8015], ["O", 0.9586, 0.3689, 0.5074], ["O", 0.5365, 0.4277, 0.5262], ["O", 0.8397, 0.0591, 0.8276], ["O", 0.5005, 0.2088, 0.3118], ["O", 0.4599, 0.9735, 0.3103], ["P", 0.8356, 0.5641, 0.4956], ["O", 0.7733, 0.4883, 0.5438], ["O", 0.1547, 0.5314, 0.3516], ["H", 0.6429, 0.0708, 0.2166], ["H", 0.1909, 0.8523, 0.1958], ["H", 0.3733, 0.5348, 0.2355], ["H", 0.7575, 0.71, 0.2047], ["H", 0.0005, 0.6306, 0.9082], ["H", 0.3029, 0.9029, 0.8833], ["H", 0.1931, 0.5286, 0.8834], ["H", 0.3456, 0.598, 0.8826]]}, "structure_after_r2scan": {"lattice_angstrom": [[11.46, 0.0, 0.0], [-5.73, 9.924, 0.0], [0.0, 0.0, 28.686]], "sites_fractional": [["Mo", 0.082, 0.6149, 0.0511], ["Se", 0.7487, 0.2815, 0.9932], ["Se", 0.7468, 0.2818, 0.1093], ["Mo", 0.2483, 0.9481, 0.051], ["Se", 0.9154, 0.6157, 0.9931], ["Se", 0.9143, 0.6147, 0.1086], ["Mo", 0.0824, 0.1154, 0.0516], ["Se", 0.7477, 0.7819, 0.9929], ["Se", 0.7471, 0.7798, 0.1087], ["Mo", 0.248, 0.4478, 0.0507], ["Se", 0.9149, 0.1167, 0.9952], ["Se", 0.9151, 0.1154, 0.1096], ["Mo", 0.4148, 0.7809, 0.0509], ["Se", 0.0811, 0.4483, 0.9929], ["Se", 0.0831, 0.4494, 0.1094], ["Mo", 0.4142, 0.281, 0.0507], ["Se", 0.0822, 0.9493, 0.993], ["Se", 0.0811, 0.9471, 0.1089], ["Mo", 0.5813, 0.6141, 0.0508], ["Se", 0.2471, 0.2806, 0.9927], ["Se", 0.2492, 0.2825, 0.1091], ["Mo", 0.7478, 0.9475, 0.0516], ["Se", 0.4152, 0.6145, 0.9928], ["Se", 0.4147, 0.6144, 0.1087], ["Mo", 0.5815, 0.1145, 0.0509], ["Se", 0.2485, 0.7816, 0.9933], ["Se", 0.2485, 0.7812, 0.109], ["Mo", 0.7472, 0.4476, 0.0508], ["Se", 0.4147, 0.1141, 0.9929], ["Se", 0.4154, 0.115, 0.1089], ["Mo", 0.9146, 0.7821, 0.0508], ["Se", 0.581, 0.4476, 0.9926], ["Se", 0.5803, 0.4468, 0.1086], ["Mo", 0.9151, 0.2834, 0.0519], ["Se", 0.5818, 0.9471, 0.9934], ["Se", 0.5802, 0.9472, 0.109], ["O", 0.6563, 0.1436, 0.8217], ["P", 0.8546, 0.117, 0.4252], ["P", 0.788, 0.2012, 0.3397], ["O", 0.7212, 0.0514, 0.2144], ["O", 0.8163, 0.4398, 0.4606], ["P", 0.3683, 0.1732, 0.7569], ["O", 0.8206, 0.0082, 0.4575], ["O", 0.6965, 0.7254, 0.3643], ["O", 0.347, 0.7012, 0.7373], ["O", 0.528, 0.6231, 0.8438], ["O", 0.3486, 0.0778, 0.7932], ["O", 0.6982, 0.5823, 0.2146], ["O", 0.3601, 0.5001, 0.3406], ["P", 0.6642, 0.7381, 0.5664], ["O", 0.8262, 0.8936, 0.3006], ["O", 0.1463, 0.8587, 0.2205], ["O", 0.6771, 0.6154, 0.5864], ["O", 0.8547, 0.2584, 0.7702], ["P", 0.2704, 0.4113, 0.6646], ["P", 0.7566, 0.9207, 0.8029], ["O", 0.135, 0.2891, 0.3455], ["O", 0.0316, 0.834, 0.8444], ["O", 0.5905, 0.0739, 0.7213], ["O", 0.9356, 0.084, 0.245], ["P", 0.7748, 0.2909, 0.8123], ["O", 0.3483, 0.7107, 0.3258], ["O", 0.7792, 0.3493, 0.6885], ["O", 0.2857, 0.0139, 0.2822], ["P", 0.5981, 0.3985, 0.8007], ["O", 0.6501, 0.7761, 0.7732], ["O", 0.254, 0.511, 0.628], ["P", 0.2813, 0.3637, 0.3712], ["O", 0.9416, 0.761, 0.7593], ["O", 0.4296, 0.7656, 0.6589], ["P", 0.4707, 0.0486, 0.6957], ["P", 0.9131, 0.939, 0.2546], ["O", 0.7797, 0.8698, 0.5731], ["O", 0.933, 0.3168, 0.3516], ["O", 0.0168, 0.2389, 0.8829], ["O", 0.3503, 0.2904, 0.3807], ["P", 0.4641, 0.826, 0.2946], ["O", 0.5289, 0.7102, 0.5927], ["O", 0.2177, 0.413, 0.4111], ["O", 0.4919, 0.0757, 0.6412], ["O", 0.4495, 0.5625, 0.7577], ["O", 0.5111, 0.0926, 0.2375], ["O", 0.2248, 0.5152, 0.5004], ["O", 0.0055, 0.2235, 0.418], ["O", 0.3465, 0.9006, 0.7012], ["P", 0.307, 0.5544, 0.7567], ["P", 0.3072, 0.7491, 0.6913], ["O", 0.5958, 0.849, 0.3211], ["O", 0.0415, 0.0189, 0.6967], ["P", 0.8432, 0.1526, 0.2438], ["O", 0.062, 0.0087, 0.787], ["O", 0.5474, 0.4245, 0.2779], ["O", 0.4821, 0.3245, 0.7618], ["O", 0.2313, 0.1155, 0.2098], ["O", 0.8942, 0.9752, 0.9005], ["O", 0.8064, 0.2252, 0.4473], ["O", 0.3901, 0.3996, 0.6626], ["O", 0.2388, 0.8957, 0.8851], ["O", 0.6104, 0.3691, 0.5982], ["O", 0.2458, 0.5163, 0.267], ["O", 0.658, 0.1765, 0.3692], ["P", 0.8318, 0.2771, 0.6634], ["O", 0.6336, 0.914, 0.8307], ["P", 0.1104, 0.4498, 0.5309], ["O", 0.6476, 0.5498, 0.784], ["P", 0.5978, 0.0857, 0.6027], ["O", 0.1886, 0.759, 0.8073], ["P", 0.9084, 0.0996, 0.8812], ["O", 0.758, 0.0949, 0.8925], ["O", 0.8375, 0.848, 0.8188], ["P", 0.6316, 0.0327, 0.8623], ["P", 0.683, 0.7736, 0.3193], ["O", 0.5595, 0.3633, 0.8487], ["O", 0.5008, 0.9836, 0.8833], ["O", 0.4857, 0.5325, 0.4471], ["P", 0.5688, 0.6319, 0.7957], ["O", 0.7071, 0.3598, 0.782], ["O", 0.7451, 0.18, 0.623], ["O", 0.1715, 0.666, 0.6744], ["P", 0.6316, 0.2871, 0.3409], ["O", 0.638, 0.3935, 0.3695], ["O", 0.4028, 0.136, 0.7066], ["O", 0.0939, 0.324, 0.5641], ["O", 0.096, 0.5177, 0.5767], ["P", 0.8795, 0.1545, 0.7457], ["O", 0.8622, 0.8467, 0.2152], ["P", 0.5765, 0.5377, 0.2476], ["P", 0.4629, 0.7993, 0.6048], ["O", 0.9207, 0.2951, 0.2342], ["P", 0.9687, 0.8475, 0.7994], ["P", 0.9065, 0.3739, 0.457], ["O", 0.9675, 0.372, 0.6368], ["P", 0.2673, 0.5517, 0.3162], ["O", 0.1267, 0.2963, 0.6474], ["P", 0.1026, 0.4022, 0.6116], ["O", 0.751, 0.3076, 0.3079], ["O", 0.4583, 0.8056, 0.2448], ["O", 0.2389, 0.4573, 0.7129], ["O", 0.3556, 0.7879, 0.5755], ["O", 0.7921, 0.0837, 0.3759], ["O", 0.6149, 0.6949, 0.5141], ["P", 0.0886, 0.088, 0.7406], ["O", 0.7807, 0.9993, 0.7509], ["P", 0.6506, 0.4759, 0.5648], ["O", 0.7336, 0.602, 0.4666], ["O", 0.0547, 0.6499, 0.881], ["P", 0.0746, 0.3619, 0.3813], ["O", 0.057, 0.9706, 0.2728], ["O", 0.5935, 0.9455, 0.6091], ["O", 0.6201, 0.6787, 0.2772], ["O", 0.78, 0.1139, 0.2966], ["P", 0.1849, 1.0, 0.2403], ["P", 0.1435, 0.7803, 0.8524], ["O", 0.5769, 0.1202, 0.5565], ["O", 0.4609, 0.5306, 0.2172], ["O", 0.2451, 0.1963, 0.7443], ["O", 0.2995, 0.6488, 0.8909], ["P", 0.4414, 0.0649, 0.282], ["O", 0.9839, 0.6798, 0.4872], ["O", 0.8631, 0.3715, 0.8491], ["P", 0.585, 0.5674, 0.4827], ["O", 0.8676, 0.1786, 0.6926], ["O", 0.029, 0.1897, 0.7515], ["O", 0.0193, 0.4443, 0.4222], ["O", 0.2238, 0.5067, 0.7976], ["O", 0.9633, 0.3835, 0.5076], ["O", 0.552, 0.4545, 0.5223], ["O", 0.8688, 0.0675, 0.8229], ["O", 0.4902, 0.1853, 0.3174], ["O", 0.4525, 0.9525, 0.3124], ["P", 0.8447, 0.5752, 0.4879], ["O", 0.7891, 0.5168, 0.5388], ["O", 0.1449, 0.5088, 0.35], ["H", 0.6409, 0.0621, 0.2166], ["H", 0.1495, 0.8548, 0.1866], ["H", 0.3785, 0.5164, 0.233], ["H", 0.7538, 0.6802, 0.2089], ["H", 0.0239, 0.6595, 0.9116], ["H", 0.3343, 0.919, 0.8843], ["H", 0.222, 0.5676, 0.8799], ["H", 0.3745, 0.6375, 0.8824]]}, "definitions": "The barrier for holes is the channel's valence edge less the insulator's, and that for electrons is the insulator's conduction edge less the channel's. By our own rule, the glass's valence edge passes over one filled level for every 20 anions, which in oxides usually puts it 0.2 to 0.7 eV under the highest, and with nitrogen can put it further. Its conduction edge passes over up to as many empty levels that are spread over fewer than ten atoms.", "run_times": ["r²SCAN and HSE06 on the channel in our DFT code, 2 runs (3 to 12 atoms): 10 to 58 s each on 16 vCPUs (AMD EPYC).", "melt, quench and vibrations of the glass with PET-MAD, 6 runs (112 atoms): 2,227 to 4,585 s each on 4 vCPUs (AMD EPYC).", "r²SCAN relaxation of the glass in our DFT code, 6 runs (112 atoms): 419 to 1,302 s each on 16 vCPUs (AMD EPYC, Intel Xeon).", "levels of the glass in our DFT code, once with HSE06 and twice with dielectric-dependent PBE0, 6 runs (112 atoms): 231 to 445 s each on 16 vCPUs (AMD EPYC, Intel Xeon).", "melt and quench of the film with PET-MAD, 16 runs (145 atoms): 1,246 to 2,628 s each on 4 vCPUs (AMD EPYC, Intel Xeon).", "relaxation of the sheet on the film with PET-MAD and D3, 16 runs (181 atoms): 330 to 642 s each on 4 vCPUs (AMD EPYC, Intel Xeon).", "r²SCAN+rVV10 relaxation of the stack in our DFT code, 16 runs (181 atoms): 85 to 397 s each on 16 vCPUs (AMD EPYC, Intel Xeon)."]}